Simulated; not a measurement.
{"formula": "V5Ni4Pt", "space_group": "P4/mmm", "property": "magnetic ground state among collinear orders", "method": {"name": "r²SCAN", "program": "dft", "known_error": "On metals of V to Ni other than oxides and halides in our tests, it told rightly whether a magnet has a net moment or is an antiferromagnet in 82 of 96, made strong magnets' net moments 14% too large on average, and gave moments to 13 of 22 that have no magnetic order. Its competing phases and elements may have used any of our builds. Put on one zero, their energies agreed within 0.13 meV per atom in nine of ten, but about one magnetic run in fifty ended in another state."}, "notes": ["The moments are spins alone, and a site's is that within a sphere whose radius is about 0.4 of its atom's shortest bond.", "A label such as V1 counts that element's sites, in the structure's order.", "The values with spin–orbit coupling rest on a further run, with no atom moved and the spins started along c. All the others leave it out.", "Plain r²SCAN's moments in the antiferromagnetic metals that we tested were about right where the measured ones are large, but 1 to 2 μB too high where those are about 2 μB or less. Plain r²SCAN also gives moments, small or large, to many metals that have no magnetic order."], "caution": "Some of these results are doubtful; see the notes after them.", "values": {"magnetic_order": "antiferromagnetic", "kind_of_order_is_decided_in_this_method": true, "net_moment_μB_per_formula_unit": 0.0, "site_moments_μB": {"V1": [0.73, -0.73], "V2": [0.73, -0.73], "V3": [0.66, -0.66]}, "with_spin_orbit": {"sizes_of_spin_moments_μB": {"V": 0.71}}, "without_it_on_the_same_k_points": {"sizes_of_spin_moments_μB": {"V": 0.71}}, "list_of_orders": [{"order": "the ground state's order (spins opposed in all of the V1–V1 pairs at 2.56 Å, none of the V1–V2 pairs at 3.62 Å, none of the V2–V3 pairs at 3.63 Å and none of the V3–V3 pairs at 4.04 Å)", "energy_meV_per_magnetic_atom": -10.2}, {"order": "spins opposed in all of the V1–V1 pairs at 2.56 Å, none of the V1–V2 pairs at 3.62 Å, none of the V2–V3 pairs at 3.63 Å and all of the V3–V3 pairs at 4.04 Å", "energy_meV_per_magnetic_atom": -8.7}, {"order": "spins opposed in all of the V1–V1 pairs at 2.56 Å, none of the V1–V2 pairs at 3.62 Å, all of the V2–V3 pairs at 3.63 Å and none of the V3–V3 pairs at 4.04 Å (0.5 μB on V)", "energy_meV_per_magnetic_atom": -6.1}, {"order": "no moments", "energy_meV_per_magnetic_atom": 0}]}, "structure": {"cell": {"a": 2.578, "c": 18.467}, "sites": [["V", "1a", 0, 0, 0], ["V", "2g", 0, 0, 0.1954], ["V", "2g", 0, 0, 0.3909], ["Ni", "2h", 0.5, 0.5, 0.0978], ["Ni", "2h", 0.5, 0.5, 0.2938], ["Pt", "1d", 0.5, 0.5, 0.5]], "relaxed_in": "r²SCAN", "starting_structure": "a calculated one from the Alexandria database"}, "ground_state": {"method": "r²SCAN", "program": "dft", "energy_above_hull_meV_per_atom": 94}, "notes_on_the_results": {"notes": ["By their coarse meshes of k-points, the list's energies can be several meV off.", "Spins are opposed in all of the V1–V1 pairs at 2.58 Å and in all of the V2–V2 pairs at 2.58 Å. The spins form alternating (110) layers, 1.8 Å apart.", "This is the lowest state found from 31 collinear starts. The list's distances and energies, per V, are from rougher runs with fewer k-points, on the structure relaxed from parallel spins. With the two compared states relaxed and with the full k-points, this state lies 12.2 meV per V below the state without moments. The list leaves out further states, from −5.5 up."]}}